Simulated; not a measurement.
{"formula": "Ca2Mn2Si2C", "space_group": "C2/m", "property": "band gap", "method": {"name": "HSE06, without phonons or spin–orbit coupling", "program": "dft", "known_error": "In our tests HSE06 closed several narrow gaps, of up to 0.3 eV, and an optical one of 0.75 eV. A zero can also be false where the real crystal has a lower symmetry."}, "notes": ["The remaining notes are on the crystal's structure and ground state.", "r²SCAN can give a metal moments that are too large, or that the real one lacks, and can choose the wrong order."], "structure": {"cell": {"a": 10.888, "b": 4.055, "c": 7.082, "beta": 129.83}, "sites": [["Ca", "4i", 0.4312, 0, 0.7004], ["Mn", "4i", 0.1989, 0, 0.0844], ["Si", "4i", 0.1442, 0, 0.6956], ["C", "2a", 0, 0, 0]], "relaxed_in": "r²SCAN", "starting_structure": "a calculated one, made by putting other elements into a structure from the Materials Project or the Crystallography Open Database and relaxing it with the learned potential PET-OMat"}, "values": {"band_gap_eV": 0.0}, "ground_state": {"method": "r²SCAN", "program": "dft", "energy_above_hull_meV_per_atom": 70, "band_gap_eV": 0.0, "magnetic_order": "antiferromagnetic"}, "notes_on_the_results": {"notes": ["The valence and conduction bands overlap, by at least 0.44 eV."]}, "run_times": {"this_property": ["HSE06 single point with band energies (14 atoms, 80 k-points, bands at 8 k-points, spin-polarised): 62 s on 16 vCPUs (AMD EPYC).", "HSE06 single point (14 atoms, 80 k-points, spin-polarised): 28 s on 16 vCPUs (AMD EPYC).", "Together these used 24 vCPU-minutes."]}}